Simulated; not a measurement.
{"formula": "Y4SiSbSe2", "space_group": "P2/m", "property": "Mössbauer parameters", "of": {"nucleus": "121Sb"}, "method": {"name": "r²SCAN+rVV10", "program": "dft", "known_error": "In our tests its isomer shifts missed 16 measured ones by 0.5 mm/s on average, and its quadrupole couplings missed 83 measured ones of various elements, three of them Sb's, by 10% in the median."}, "notes": ["The parameters are for atoms at rest. Velocities are for the γ ray of 37.13 keV. The coupling is eQVzz, for the ground level's tabulated quadrupole moment Q of −543 mb (Stone, IAEA, INDC(NDS)-0833, 2021).", "The isomer shift is against InSb, from the density at the nucleus by a straight line that is fitted to the measured shifts of 16 sites. In our tests that line put InSb itself at +0.47 mm/s, and not at zero. How well it ranks similar crystals hasn't been tested.", "Spin–orbit coupling is left out, which can move the gradients at and beside Sb. In our tests it moved some heavy elements' by next to nothing, and Bi's in Bi₂Se₃ by over half."], "values": {"sites": {"Sb": {"isomer_shift_mm_per_s": 1.6, "quadrupole_coupling_mm_per_s": -0.89, "Vzz_1e21_V_per_m2": 2.02, "asymmetry": 0.49, "Vzz_axis": "at 48° to its shortest bond (to Y)"}}}, "structure": {"cell": {"a": 7.208, "b": 4.163, "c": 7.257, "beta": 109.37}, "sites": [["Y", "2m", 0.2477, 0, 0.7631], ["Y", "2n", 0.2406, 0.5, 0.2353], ["Si", "1a", 0, 0, 0], ["Sb", "1f", 0, 0.5, 0.5], ["Se", "1e", 0.5, 0.5, 0], ["Se", "1g", 0.5, 0, 0.5]], "relaxed_in": "r²SCAN+rVV10", "starting_structure": "a calculated one from the Alexandria database"}, "ground_state": {"method": "r²SCAN+rVV10", "program": "dft", "energy_above_hull_meV_per_atom": 39, "magnetic_order": "none"}, "notes_on_the_results": {"notes": ["By Löwdin's projections, Sb's valence shell holds 1.47 s and 3.98 p electrons, of which the p orbital along the axis of Vzz holds 1.34 electrons, and the two across it 1.32 each on average. These counts move charge from anions to cations, so they compare only between sites with like neighbours, and to about 0.03 electron. In our tests an imbalance of under 0.2 electron followed the gradient poorly. In a few test crystals an s electron was worth about −19 mm/s of shift, and a p electron +1."]}, "run_times": {"this_property": ["r²SCAN+rVV10 single point with electric field gradients, 2 runs (8 atoms): 23 s (972 k-points) and 33 s (1,920 k-points) on 16 vCPUs (AMD EPYC).", "r²SCAN+rVV10 single point (8 atoms, 420 k-points): 16 s on 16 vCPUs (AMD EPYC).", "Together these used 19 vCPU-minutes."]}}